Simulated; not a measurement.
{"formula": "Sb2S3", "space_group": "Pnma", "property": "a dopant's or impurity's charge states, levels and formation energy", "of": {"defect": "Ta on Sb's site", "site": ["Sb", "4c", 0.3524, 0.25, 0.9652]}, "series": ["Guests on Sb's site in Sb2S3 (Pnma)", "Ta on Sb's site in different crystals"], "results": {"r²SCAN+rVV10": {"method": {"name": "r²SCAN+rVV10 supercell at one k-point, searched from several starting structures in PBEsol, corrected for its size, and set against HSE06's band edges, with the energies of the states that are stable or nearly so from a larger supercell of 120 atoms at four k-points", "program": "VASP 6.6.1 for the supercells and the alignment of the band edges, and our DFT code for the host's permittivities, gap in HSE06 and competing phases, with our own scripts for the search, the relaxations and the size correction", "known_error": "As it's run here, against 33 measured levels of 4d and 5d metals on a site (21 in Si or Ge), this method was 0.18 eV off on average, or 14% of the gap (35% at worst), and mostly too high, where guessing mid-gap is 26% off. Any that it didn't find in the gap (5) count as at its edge. That passed our mark. The tests of the method as it's run here weren't blind: the calculation, and our rules for which values count, were refined after results on those cases had been seen, though nothing was fitted to them. Formation energies were checked only for 8 interstitial 3d metals in Si, and were 0.43 eV (16%) from measured ones on average, and mostly too low.", "formation_energies": "They are VASP's, all lowered by 0.03 eV, which is our DFT code's difference from it on single points at a charge of +2, each with its own elements. That is because VASP's PAW files here are lighter."}, "values": {"host_band_gap_in_HSE06_eV": 1.83, "stable_charges": [2, 1, -1, -2], "further_charges_may_be_stable": true, "transition_levels": [{"charges": "+2/+1", "above_valence_band_eV": 1.37, "below_conduction_band_eV": 0.46}, {"charges": "+1/-1", "above_valence_band_eV": 1.42, "below_conduction_band_eV": 0.41}, {"charges": "-1/-2", "above_valence_band_eV": 1.67, "below_conduction_band_eV": 0.15}], "formation_energy_with_fermi_level_at_valence_band_top_eV": {"+2": -1.02, "+1": 0.35, "0": 1.79, "-1": 3.19, "-2": 4.87}, "formation_energy_with_fermi_level_in_mid_gap_eV": 0.81, "growth_for_these_energies": {"favours_the_defect": "most", "chemical_potentials_from_elements_at_0_K_eV": {"Ta": -2.56, "Sb": 0.0}, "in_equilibrium_with": ["elemental Sb", "solid Ta₂₇S₅₀ from the Materials Project"]}, "unpaired_electrons": {"+2": 0, "+1": 1, "-1": 1, "-2": 2}}, "bader_charges": {"method": "Bader's partition of r²SCAN+rVV10's density in our DFT code, on VASP's structures and spins, in units of e. They are usually much smaller than formal charges.", "by_the_cell's_charge": {"+2": {"guest": 2.19, "atom_that_it_replaces": 1.29, "nearest_neighbours": [{"element": "S", "count": 6, "mean_charge": -0.88, "in_the_perfect_crystal": -0.86}]}, "+1": {"guest": 2.04, "atom_that_it_replaces": 1.29, "nearest_neighbours": [{"element": "S", "count": 6, "mean_charge": -0.91, "in_the_perfect_crystal": -0.86}]}, "−1": {"guest": 2.01, "atom_that_it_replaces": 1.29, "nearest_neighbours": [{"element": "S", "count": 6, "mean_charge": -0.92, "in_the_perfect_crystal": -0.86}]}, "−2": {"guest": 1.82, "atom_that_it_replaces": 1.29, "nearest_neighbours": [{"element": "S", "count": 6, "mean_charge": -0.94, "in_the_perfect_crystal": -0.86}]}}}, "second_code": {"method": "Our DFT code repeated the stable states in r²SCAN+rVV10 as single points on VASP's structures and spins, with its own PAW files and its own energies of the elements. It then searched each for a lower electronic state, with the spin free and the atoms held. The structures, the band edges, any change in a larger supercell and any hydrogen-like estimate are taken from the first calculation, so those aren't checked.", "levels_above_valence_band": {"(+2/+1)": {"VASP_eV": 1.37, "dft_eV": 1.37, "difference_as_percent_of_the_gap": 0.2}, "(+1/−1)": {"VASP_eV": 1.42, "dft_eV": 1.44, "difference_as_percent_of_the_gap": 0.8}, "(−1/−2)": {"VASP_eV": 1.67, "dft_eV": 1.67, "difference_as_percent_of_the_gap": -0.3}}, "formation_energy_from_the_elements_in_mid_gap": {"VASP_eV": -1.72, "dft_eV": -1.75, "difference_as_percent": -1.5}, "search_by_charge": {"+2": "It found no state more than 0.05 eV lower.", "+1": "It found no state more than 0.05 eV lower.", "−1": "It found no state more than 0.05 eV lower.", "−2": "It found no state more than 0.05 eV lower."}}, "g0w0": {"method": "Our DFT code ran G₀W₀ from r²SCAN, without spin–orbit coupling, on the host's own cell, with a k-mesh of 4×2×2, and on the defect's closed shells, with the supercell's 60 sites and one k-point. A closed shell's quasiparticle gives the level with the atoms held, and our own code corrects that for the cell's size, taking its charge as a point. VASP's energy of the relaxation that follows is added where an electron leaves, and subtracted where one arrives. A level that takes several electrons at once is the mean of its steps. These levels weren't converged in the cell's size or checked against measurements, and a d or f level can depend strongly on the functional from which G₀W₀ starts.", "host's_gap_eV": 1.91, "levels": {"(+2/+1)": {"r²SCAN+rVV10's_level_as_percent_of_HSE06's_gap": 75, "G₀W₀'s_level_above_its_valence_band_eV": 1.47, "as_percent_of_its_gap": 77, "steps": [{"from_charge": 2, "to_charge": 1, "G₀W₀'s_level_with_the_atoms_held_eV": 1.83, "r²SCAN+rVV10's_relaxation_energy_eV": 0.27, "change_in_a_larger_supercell_eV": -0.1}]}}}}, "HSE06": {"method": {"name": "HSE06 supercell at one k-point, with the atoms relaxed from where r²SCAN+rVV10 left them after a search in PBEsol, and corrected for its size, with r²SCAN+rVV10's changes of energy in a larger supercell of 120 atoms at four k-points", "program": "Our DFT code, after the semilocal runs in VASP 6.6.1, with our own scripts for the search, the relaxations and the size correction", "known_error": "As it's run here, against 33 measured levels of 4d and 5d metals on a site (21 in Si or Ge), this method was 0.12 eV off on average, or 10% of the gap (32% at worst), and mostly too high, where guessing mid-gap is 26% off. Any that it didn't find in the gap (6) count as at its edge. That passed our mark. The tests of the method as it's run here weren't blind: the calculation, and our rules for which values count, were refined after results on those cases had been seen, though nothing was fitted to them."}, "values": {"host_band_gap_eV": 1.84, "stable_charges": [2, 1, -1, -2], "transition_levels": [{"charges": "+2/+1", "above_valence_band_eV": 1.33, "below_conduction_band_eV": 0.5}, {"charges": "+1/-1", "above_valence_band_eV": 1.49, "below_conduction_band_eV": 0.34}, {"charges": "-1/-2", "above_valence_band_eV": 1.65, "below_conduction_band_eV": 0.19}]}}, "DD-RSH-CAM": {"method": {"name": "DD-RSH-CAM supercell at one k-point, with the atoms relaxed from where r²SCAN+rVV10 left them after a search in PBEsol, and corrected for its size, with r²SCAN+rVV10's changes of energy in a larger supercell of 120 atoms at four k-points", "program": "Our DFT code, after the semilocal runs in VASP 6.6.1, with our own scripts for the search, the relaxations and the size correction", "known_error": "As it's run here, against 31 measured levels of 4d and 5d metals on a site (21 in Si or Ge), this method was 0.17 eV off on average, or 13% of the gap (32% at worst), and mostly too high, where guessing mid-gap is 25% off. Any that it didn't find in the gap (6) count as at its edge. That passed our mark. It gave no value for 2 more. The tests of the method as it's run here weren't blind: the calculation, and our rules for which values count, were refined after results on those cases had been seen, though nothing was fitted to them."}, "values": {"host_band_gap_eV": 1.81, "stable_charges": [2, 1, -1, -2], "transition_levels": [{"charges": "+2/+1", "above_valence_band_eV": 1.31, "below_conduction_band_eV": 0.5}, {"charges": "+1/-1", "above_valence_band_eV": 1.46, "below_conduction_band_eV": 0.35}, {"charges": "-1/-2", "above_valence_band_eV": 1.62, "below_conduction_band_eV": 0.19}]}}}, "formation_energy_from_the_elements_in_mid_gap": {"about": "The guest comes from its element at 0 K, and any atom that it replaces returns to its own, so no compound limits their chemical potentials. The Fermi level is in the middle of HSE06's gap, and each method has its own lowest charge there. The elements have r²SCAN's structures and magnetic orders in each method, but for weak moments and moves worth under 0.05 eV, and any change that r²SCAN found in a larger supercell is added in each. Unless it's noted otherwise, the r²SCAN and rev-vdW-DF2 values are VASP's, shifted by our DFT code's difference from it on single points in r²SCAN. The HSE06 value comes from the same code and supercells as its levels, with no dispersion forces. The rev-vdW-DF2 value comes from single points in VASP on r²SCAN's structures and spins, at each charge within 0.5 eV of the lowest in r²SCAN. HSE06's and rev-vdW-DF2's formation energies haven't been checked against measurements. HSE06's value rests on elemental Ta, and a hybrid is poorly suited to a metal with partly filled d bands.", "r²SCAN+rVV10": {"program": "VASP, shifted towards our DFT code", "charge": 2, "energy_eV": -1.75}, "HSE06": {"program": "our DFT code", "charge": 2, "energy_eV": -1.94, "by_charge_with_fermi_level_at_valence_band_top_eV": {"+2": -3.78, "+1": -2.44, "−1": 0.54, "−2": 2.19}}, "rev-vdW-DF2": {"program": "VASP, shifted towards our DFT code", "charge": 2, "energy_eV": -1.34}, "agreement": {"on_the_sign": "they agree", "spread_eV": 0.6, "spread_as_percent_of_the_mean_size": 36}}, "explaining_quantities": {"about": "These are for the first supercell, and the charges that came out stable, except those whose energy is only an estimate. Each functional relaxes from the last one's structure, and stops once it's predicted to gain under 8 meV more (16 in r²SCAN, after its first step), so distances may be a few hundredths of an Å off its own minimum, or still the last one's. One k-point can split bonds that should be equal, by as much as 6% for a soft centre in a narrow gap, and so a splitting of that size doesn't show a real distortion. A guest's move off its site may be false too. Orbitals are Kohn–Sham ones at the supercell's one k-point, which misses the band edges, and count from that functional's own valence-band top with no correction for the cell's charge, so they aren't transition levels. The nearest atoms needn't all be bonded.", "host_band_edges_on_r²SCAN+rVV10's_structure_with_the_mean_potentials_aligned": {"r²SCAN+rVV10": {"valence_band_top_eV": 0.0, "conduction_band_bottom_eV": 1.45}, "HSE06": {"valence_band_top_eV": -0.23, "conduction_band_bottom_eV": 1.6}}, "host_static_permittivity_in_r²SCAN_principal_values": [11.1, 76.5, 126.2], "r²SCAN+rVV10": {"moments_and_shares": "within VASP's atomic spheres", "nearest_atoms_of_the_replaced_atom_Å": {"S": [2.47, 2.68, 2.68, 2.84, 2.84]}, "by_charge": {"+2": {"nearest_atoms_Å": {"S": [2.36, 2.45, 2.49, 2.5, 2.53, 2.58]}, "guest_off_its_site_Å": 0.25, "largest_move_of_a_host_atom_Å": 1.06, "the_cell's_moment_μB": 0, "highest_filled_orbital": {"eV": -0.15, "percent_on_the_guest": 1}, "lowest_empty_orbital": {"eV": 1.41, "percent_on_the_guest": 56}}, "+1": {"nearest_atoms_Å": {"S": [2.44, 2.47, 2.5, 2.5, 2.52, 2.57]}, "guest_off_its_site_Å": 0.24, "largest_move_of_a_host_atom_Å": 1.03, "the_cell's_moment_μB": 1, "moment_on_the_guest_μB": 0.51, "highest_filled_orbital": {"eV": 1.05, "percent_on_the_guest": 60}, "lowest_empty_orbital": {"eV": 1.57, "percent_on_the_guest": 38}}, "-1": {"nearest_atoms_Å": {"S": [2.37, 2.45, 2.5, 2.52, 2.53, 2.53]}, "guest_off_its_site_Å": 0.27, "largest_move_of_a_host_atom_Å": 1.34, "the_cell's_moment_μB": 1, "moment_on_the_guest_μB": 0.51, "highest_filled_orbital": {"eV": 0.98, "percent_on_the_guest": 60}, "lowest_empty_orbital": {"eV": 1.49, "percent_on_the_guest": 47}}, "-2": {"nearest_atoms_Å": {"S": [2.36, 2.5, 2.53, 2.54, 2.57, 2.59]}, "guest_off_its_site_Å": 0.17, "largest_move_of_a_host_atom_Å": 1.29, "the_cell's_moment_μB": 2, "moment_on_the_guest_μB": 0.97, "highest_filled_orbital": {"eV": 1.28, "percent_on_the_guest": 63}, "lowest_empty_orbital": {"eV": 1.67, "percent_on_the_guest": 4}}}}, "HSE06": {"moments_and_shares": "Hirshfeld's and Voronoi's, in our DFT code", "nearest_atoms_of_the_replaced_atom_Å": {"S": [2.44, 2.67, 2.67, 2.82, 2.83]}, "by_charge": {"+2": {"nearest_atoms_Å": {"S": [2.33, 2.44, 2.48, 2.48, 2.52, 2.57]}, "guest_off_its_site_Å": 0.26, "largest_move_of_a_host_atom_Å": 1.11, "the_cell's_moment_μB": 0, "highest_filled_orbital": {"eV": -0.2, "percent_on_the_guest": 0}, "lowest_empty_orbital": {"eV": 1.88, "percent_on_the_guest": 35}}, "+1": {"nearest_atoms_Å": {"S": [2.43, 2.48, 2.48, 2.5, 2.52, 2.56]}, "guest_off_its_site_Å": 0.23, "largest_move_of_a_host_atom_Å": 1.06, "the_cell's_moment_μB": 1, "moment_on_the_guest_μB": 0.65, "highest_filled_orbital": {"eV": 0.97, "percent_on_the_guest": 44}, "lowest_empty_orbital": {"eV": 2.03, "percent_on_the_guest": 26}}, "-1": {"nearest_atoms_Å": {"S": [2.36, 2.44, 2.5, 2.52, 2.52, 2.52]}, "guest_off_its_site_Å": 0.26, "largest_move_of_a_host_atom_Å": 1.37, "the_cell's_moment_μB": 1, "moment_on_the_guest_μB": 0.63, "highest_filled_orbital": {"eV": 0.9, "percent_on_the_guest": 43}, "lowest_empty_orbital": {"eV": 1.92, "percent_on_the_guest": 25}}, "-2": {"nearest_atoms_Å": {"S": [2.38, 2.48, 2.52, 2.55, 2.55, 2.57]}, "guest_off_its_site_Å": 0.21, "largest_move_of_a_host_atom_Å": 1.3, "the_cell's_moment_μB": 2, "moment_on_the_guest_μB": 1.22, "highest_filled_orbital": {"eV": 1.25, "percent_on_the_guest": 47}, "lowest_empty_orbital": {"eV": 2.1, "percent_on_the_guest": 1}}}}, "DD-RSH-CAM": {"moments_and_shares": "Hirshfeld's and Voronoi's, in our DFT code", "nearest_atoms_of_the_replaced_atom_Å": {"S": [2.44, 2.67, 2.67, 2.82, 2.83]}, "by_charge": {"+2": {"nearest_atoms_Å": {"S": [2.33, 2.44, 2.48, 2.48, 2.52, 2.57]}, "guest_off_its_site_Å": 0.25, "largest_move_of_a_host_atom_Å": 1.1, "the_cell's_moment_μB": 0, "highest_filled_orbital": {"eV": -0.21, "percent_on_the_guest": 0}, "lowest_empty_orbital": {"eV": 1.87, "percent_on_the_guest": 34}}, "+1": {"nearest_atoms_Å": {"S": [2.43, 2.48, 2.48, 2.5, 2.52, 2.56]}, "guest_off_its_site_Å": 0.23, "largest_move_of_a_host_atom_Å": 1.05, "the_cell's_moment_μB": 1, "moment_on_the_guest_μB": 0.64, "highest_filled_orbital": {"eV": 0.92, "percent_on_the_guest": 43}, "lowest_empty_orbital": {"eV": 2.02, "percent_on_the_guest": 24}}, "-1": {"nearest_atoms_Å": {"S": [2.36, 2.45, 2.5, 2.52, 2.52, 2.52]}, "guest_off_its_site_Å": 0.26, "largest_move_of_a_host_atom_Å": 1.36, "the_cell's_moment_μB": 1, "moment_on_the_guest_μB": 0.63, "highest_filled_orbital": {"eV": 0.84, "percent_on_the_guest": 43}, "lowest_empty_orbital": {"eV": 1.9, "percent_on_the_guest": 24}}, "-2": {"nearest_atoms_Å": {"S": [2.38, 2.48, 2.52, 2.55, 2.55, 2.57]}, "guest_off_its_site_Å": 0.21, "largest_move_of_a_host_atom_Å": 1.32, "the_cell's_moment_μB": 2, "moment_on_the_guest_μB": 1.21, "highest_filled_orbital": {"eV": 1.19, "percent_on_the_guest": 46}, "lowest_empty_orbital": {"eV": 2.07, "percent_on_the_guest": 1}}}}}, "structure": {"host": {"relaxed_in": "r²SCAN+rVV10", "relaxed_by": "our DFT code", "cell": {"a": 11.467, "b": 3.841, "c": 11.223}, "sites": [["Sb", "4c", 0.029, 0.25, 0.1735], ["Sb", "4c", 0.3524, 0.25, 0.9652], ["S", "4c", 0.0497, 0.25, 0.6223], ["S", "4c", 0.2047, 0.25, 0.3092], ["S", "4c", 0.3759, 0.25, 0.561]], "starting_structure": "a calculated one from the Materials Project"}, "defect_in_r²SCAN+rVV10": {"supercell_vectors_Å": [[0.0, 0.0, -11.223], [0.0, -11.467, 0.0], [-11.522, 0.0, 0.0]], "the_16_nearest_atoms_from_the_guest_by_charge_Å": {"+2": [["S", 0.03, 2.13, -1.02], ["S", -1.77, -0.79, -1.5], ["S", 0.99, -2.15, 0.78], ["S", -1.73, 0.71, 1.66], ["S", 1.79, -0.69, -1.66], ["S", 1.73, 0.93, 1.66], ["Sb", -1.85, 3.13, 0.91], ["Sb", 3.76, -0.16, 0.1], ["S", -2.34, -2.78, 1.2], ["Sb", -1.94, 1.21, -3.18], ["Sb", 1.95, 3.3, 0.87], ["Sb", -3.93, -0.19, 0.1], ["Sb", 1.88, 1.3, -3.21], ["Sb", -0.29, -3.6, 2.35], ["S", -0.29, -1.77, 4.06], ["S", 3.81, 2.12, -0.88]], "+1": [["S", -0.05, 2.22, -1.02], ["S", 0.94, -2.15, 0.78], ["S", -1.81, -0.75, -1.54], ["S", -1.74, 0.86, 1.58], ["S", 1.76, -0.64, -1.69], ["S", 1.72, 0.98, 1.64], ["Sb", 3.75, -0.12, 0.05], ["S", -2.38, -2.73, 1.18], ["Sb", -3.87, -0.1, 0.11], ["Sb", 1.87, 3.32, 0.8], ["Sb", -1.92, 3.31, 0.77], ["Sb", 1.83, 1.37, -3.19], ["Sb", -1.96, 1.26, -3.17], ["Sb", -0.35, -3.6, 2.33], ["S", -0.35, -1.74, 4.03], ["S", 3.78, 2.16, -0.92]], "-1": [["S", 0.74, -2.19, 0.54], ["S", -0.08, 2.22, -1.02], ["S", -1.75, 0.81, 1.59], ["S", 1.75, -0.63, -1.69], ["S", 1.68, 0.9, 1.65], ["S", -1.85, -0.75, -1.56], ["Sb", 3.79, -0.2, 0.06], ["Sb", -3.79, -0.21, 0.14], ["Sb", 1.85, 3.26, 0.83], ["Sb", -1.94, 3.28, 0.76], ["S", -2.55, -2.77, 1.14], ["Sb", 1.84, 1.37, -3.2], ["Sb", -1.99, 1.29, -3.15], ["S", 3.79, 2.1, -0.9], ["Sb", 0.23, -3.74, 2.39], ["S", -0.09, 0.22, -4.44]], "-2": [["S", 0.81, -2.16, 0.52], ["S", -0.06, 2.29, -1.01], ["S", -1.85, -0.67, -1.59], ["S", -1.78, 0.9, 1.57], ["S", 1.72, 0.99, 1.64], ["S", 1.82, -0.6, -1.74], ["Sb", -3.77, -0.16, 0.1], ["Sb", 3.77, -0.14, -0.02], ["S", -2.47, -2.72, 1.13], ["Sb", 1.87, 3.32, 0.76], ["Sb", -1.91, 3.32, 0.69], ["Sb", 1.85, 1.37, -3.23], ["Sb", -2.0, 1.3, -3.2], ["S", -0.05, -1.82, 4.02], ["Sb", 0.27, -3.73, 2.35], ["S", -0.1, 0.25, -4.47]]}}}, "notes": {"on all the methods": ["Charges from +2 to −2 were calculated, in a supercell of 60 atoms whose images lie 11.2 Å apart. There, at one mean-value k-point, away from Γ, VASP relaxed 121 defect structures with PBEsol, and then, with r²SCAN+rVV10, the best at each charge that the defect held. A relaxation stops, often at its first step in the second functional, once it is predicted to gain under 4 meV more in the first or 8 meV in the second (16 after its first step), and that gain is counted. One that runs out of steps may have up to 50 meV left. The size correction (after Kumagai and Oba) uses a static permittivity of 11 to 126 by axis. Of the structures in PBEsol, 60 began from random distortions on the reported site, at charges of +2, +1, 0, −1 and −2, and four of these came to no usable end. Where PBEsol left other forms near the best there, the lowest few were relaxed in r²SCAN+rVV10 too. That stage found no clearly lower state that is counted. Since the first supercell's size can decide between close structures, one more of them, at a charge of −1, was relaxed in r²SCAN+rVV10 in a larger one too. No clearly lower state came of that. Each of two sites of Sb had its own search through the charges. The numbers here are for the site Sb2, on which the defect costs least in r²SCAN+rVV10, to within 0.05 eV, at a charge of −1.", "The levels on the other site are only for information, and are from r²SCAN+rVV10's energies in the first supercell, counted from HSE06's valence-band top. On Sb1 it costs 0.29 eV more in mid-gap, and has (+2/0) at 1.39 eV; (0/−3) at 1.40 eV; (−3/−4) at 1.55 eV, though that isn't settled. On Sb1 the levels aren't settled, since at a charge of −2 and −3 a rearrangement reached the far half of the cell. Started from the same rearrangement, the perfect supercell gains nothing that matters in PBEsol, so the rearrangement is the defect's own, and reaches too far for this cell. So a lower state on another site may have been missed.", "Only the nearest neighbours are listed, so longer bonds may be left out.", "An element's sites are numbered in the order in which the structure lists them.", "Every value leaves out spin–orbit coupling, which in r²SCAN+rVV10 narrows the host's gap by 0.06 eV (4%). It is strong in the 5d shell of Ta, so any level or spin that involves that shell is less sure.", "The host was relaxed with its symmetry kept. On a coarser k-mesh that both codes took, VASP's gap with the supercell's PAW files differs from our DFT code's in HSE06 by −0.042 eV (−2.3%), and in DD-RSH-CAM by −0.082 eV (−4.5%). The conduction-band bottom is set by our DFT code's gap, so depths below it from VASP's cells would change by as much against VASP's own.", "DD-RSH-CAM's share of exact exchange comes from the electronic permittivity in r²SCAN, and wasn't made self-consistent. Fitted to the screening in the random-phase approximation on r²SCAN's bands, its inverse range is 1.24 Å⁻¹.", "The search can still miss a lower structure. In 91 settled defects of a random sample, twelve further random starting structures at each charge that they held lowered the least energy at some Fermi level by over 0.1 eV in 11, in r²SCAN's first supercell. The median of those falls was 0.4 eV (17% of the gap), and the largest 1.9 eV. Counting unstable charges too, 27 of 424 states fell by over 0.1 eV. This record's values include no such further random structures.", "To scale any error here, 0.1 eV is 5.5% of this crystal's gap in HSE06. The tests and other runs of ours that the methods' notes cite mostly used earlier builds of the programs."], "on r²SCAN+rVV10": ["Aligned by the mean electrostatic potential, HSE06's valence-band top lies 0.23 eV below r²SCAN+rVV10's, and its conduction-band bottom 0.15 eV above r²SCAN+rVV10's, whose gap is 1.45 eV with the supercell's settings. Unless it is said below, a deep level stays put while those edges move, so its depth changes by that edge's shift.", "With r²SCAN+rVV10, VASP also relaxed the states that are stable or nearly so in a larger supercell, of 120 atoms whose images lie 16.0 Å apart, and corrected them likewise. That changed their energies by +0.07 eV at +2, −0.02 eV at +1, −0.01 eV at +1 with the electron trapped, +0.06 eV at 0, +0.13 eV at −1 and +0.19 eV at −2. In that cell they and the perfect crystal were last relaxed with four k-points in place of one, which by itself changed their energies by up to 0.02 eV, except that a state with a trapped or a widely spread carrier kept one, and takes that change from a state without it. The results include those changes, while the structures and the relaxation that follows a capture are the first cell's. Any other charge takes the change of the nearest one that was repeated without a trapped carrier. Counting from the valence-band top, the first cell alone gave (+2/−1) at 1.38 eV; (−1/−2) at 1.61 eV.", "The level (+1/−1) takes more than one electron at once, but there the charge 0 lies 0.01 eV higher, so near that a negative U isn't shown.", "At a charge of +2, it has 6 S at 2.36 to 2.58 Å, where Sb had 5 S at 2.47 to 2.84 Å, and lies 0.3 Å off the site, and one S atom has moved 1.1 Å towards the defect's site. At a charge of +1, with one unpaired electron and 65% of the atoms' spin on one Ta, it has 6 S at 2.44 to 2.57 Å, where Sb had 5 S at 2.47 to 2.84 Å, and one S atom has moved 1.0 Å towards the defect's site. At a charge of −1, with one unpaired electron and 64% of the atoms' spin on one Ta, it has 6 S at 2.37 to 2.53 Å, where Sb had 5 S at 2.47 to 2.84 Å, and lies 0.3 Å off the site, and one S atom has moved 1.3 Å towards the defect's site. At a charge of −2, with two unpaired electrons and 67% of the atoms' spin on one Ta, it has 6 S at 2.36 to 2.59 Å, where Sb had 5 S at 2.47 to 2.84 Å, and one S atom has moved 1.3 Å towards the defect's site.", "Of that relaxation, 0.15 eV is the correction for the cell's size, mostly for the ions' polarisation beyond it. The motion and its forces are only those within the cell. By the forces that set off that motion, the phonons' mean energy is 23 meV, and so the Huang–Rhys factor is 14. That makes the band 0.20 eV wide at half its height in the cold, and 0.31 eV at 300 K. The two states' parabolas cross 0.91 eV up, which is the classical barrier to capture without light. Any error in HSE06's gap passes into these energies. Stiff modes rule the phonons' mean energy, so the Huang–Rhys factor is a lower bound. This isn't the light of a transition within Ta's own d or f shells, which wasn't calculated. In our tests of an earlier version of this method in GaN, emission peaks were 0.15 to 0.9 eV too low, or 4 to 26% of its gap.", "Where Ta has a partly filled d or f shell, its levels are less sure, since r²SCAN misplaces such a shell. That near the conduction-band bottom, and at so high a charge, (−1/−2) may not lie in the gap at all, given the error of the correction for the cell's size.", "With the Fermi level less than 0.51 eV above the valence-band top its energy is below zero, so it would form until it had pushed the Fermi level back.", "The chemical potentials rest on energies at 0 K in r²SCAN+rVV10, by our DFT code, of the elements, the host and any competing phases, each relaxed within its symmetry and searched for lower magnetic states in small cells. Those phases were picked from lists of known and predicted crystals by earlier calculations and learned potentials' estimates, so one may have been missed. Unmeasured cells that seem to be only the host with a little of the guest weren't counted.", "The potentials depend on a compound of which our lists have no measured structure. If it isn't really so stable, the defect would usually cost less."], "on HSE06": ["Our DFT code then relaxed the perfect cell and six of the defect's structures in HSE06, on the same lattice but without dispersion forces. The perfect cell's atoms moved by up to 0.03 Å, which gained 0.14 eV, and the defect's structures were given the same moves beforehand. The valence-band top and the gap of 1.84 eV are HSE06's by our DFT code for the crystal's own cell, whose atoms were relaxed likewise, but on a k-mesh and with its symmetry kept. That widened the gap by 0.01 eV.", "At each structure's end our DFT code searched for a lower electronic state, with the net spin free. The atoms were held in that search, so it can miss a state that is lower only once they have moved. For the states that count it found none more than 0.03 eV lower.", "With r²SCAN+rVV10, VASP also relaxed the states that are stable or nearly so in a larger supercell, of 120 atoms whose images lie 16.0 Å apart, and corrected them likewise. That changed their energies by +0.07 eV at +2, −0.02 eV at +1, +0.06 eV at 0, +0.13 eV at −1 and +0.19 eV at −2. In that cell they and the perfect crystal were last relaxed with four k-points in place of one, which by itself changed their energies by up to 0.02 eV, except that a state with a trapped or a widely spread carrier kept one, and takes that change from a state without it. HSE06 wasn't run in that cell, and its energies at those charges are given the same changes. Any other charge takes the change of the nearest one that was repeated without a trapped carrier. Where its own electron is spread and not trapped, that state takes the change of the one without it.", "It takes more than one electron at once (negative U), and there the charge 0 lies 0.13 eV higher. (−1/−2) lies 1.65 eV above the valence-band top and 0.19 eV below the conduction-band bottom.", "At a charge of +2, it has 6 S at 2.33 to 2.57 Å, where Sb had 5 S at 2.43 to 2.83 Å, and lies 0.3 Å off the site, and one S atom has moved 1.1 Å towards the defect's site. At a charge of +1, with one unpaired electron and 64% of the atoms' spin on one Ta, it has 6 S at 2.43 to 2.56 Å, where Sb had 5 S at 2.43 to 2.83 Å, and one S atom has moved 1.1 Å towards the defect's site. At a charge of −1, with one unpaired electron and 61% of the atoms' spin on one Ta, it has 6 S at 2.36 to 2.52 Å, where Sb had 5 S at 2.43 to 2.83 Å, and lies 0.3 Å off the site, and one S atom has moved 1.4 Å towards the defect's site. At a charge of −2, with two unpaired electrons and 61% of the atoms' spin on one Ta, it has 6 S at 2.38 to 2.57 Å, where Sb had 5 S at 2.43 to 2.83 Å, and one S atom has moved 1.3 Å towards the defect's site.", "The defect's own relaxation in HSE06 gained 0.04 eV at +2, 0.05 eV at +1, 0.05 eV at 0, 0.05 eV at −1 and 0.06 eV at −2.", "The atoms then move, by 3.7 amu^½ Å in mass-weighted distance, and give 0.35 eV to phonons, so the emission peaks at 0.98 eV. Of that relaxation, 0.16 eV is the correction for the cell's size, mostly for the ions' polarisation beyond it. The motion and its forces are only those within the cell. By the forces that set off that motion, the phonons' mean energy is 25 meV, and so the Huang–Rhys factor is 14. That makes the band 0.22 eV wide at half its height in the cold, and 0.33 eV at 300 K. The two states' parabolas cross 0.68 eV up, which is the classical barrier to capture without light. Any error in HSE06's gap passes into these energies. Stiff modes rule the phonons' mean energy, so the Huang–Rhys factor is a lower bound. This isn't the light of a transition within Ta's own d or f shells, which wasn't calculated. This hybrid's light, as it's calculated here, wasn't checked against measurement.", "Where Ta has a partly filled d or f shell, its levels are less sure, since its starting structures and spins come from semilocal functionals, and a hybrid too can misplace such a shell. That near the conduction-band bottom, and at so high a charge, (−1/−2) may not lie in the gap at all, given the error of the correction for the cell's size."], "on DD-RSH-CAM": ["Our DFT code then relaxed the perfect cell and six of the defect's structures in DD-RSH-CAM, on the same lattice but without dispersion forces. The perfect cell's atoms moved by up to 0.03 Å, which gained 0.10 eV, and the defect's structures were given the same moves beforehand. The valence-band top and the gap of 1.81 eV are DD-RSH-CAM's by our DFT code for the crystal's own cell, whose atoms were relaxed likewise, but on a k-mesh and with its symmetry kept. That widened the gap by 0.01 eV. DD-RSH-CAM's share of exact exchange falls from 100% at short range to 9% at long range, which is the inverse of the crystal's electronic permittivity, and is half way between at 0.4 Å.", "At each structure's end our DFT code searched for a lower electronic state, with the net spin free. The atoms were held in that search, so it can miss a state that is lower only once they have moved. For the states that count it found none more than 0.03 eV lower.", "With r²SCAN+rVV10, VASP also relaxed the states that are stable or nearly so in a larger supercell, of 120 atoms whose images lie 16.0 Å apart, and corrected them likewise. That changed their energies by +0.07 eV at +2, −0.02 eV at +1, +0.06 eV at 0, +0.13 eV at −1 and +0.19 eV at −2. In that cell they and the perfect crystal were last relaxed with four k-points in place of one, which by itself changed their energies by up to 0.02 eV, except that a state with a trapped or a widely spread carrier kept one, and takes that change from a state without it. DD-RSH-CAM wasn't run in that cell, and its energies at those charges are given the same changes. Any other charge takes the change of the nearest one that was repeated without a trapped carrier. Where its own electron is spread and not trapped, that state takes the change of the one without it.", "It takes more than one electron at once (negative U), and there the charge 0 lies 0.13 eV higher. (−1/−2) lies 1.62 eV above the valence-band top and 0.19 eV below the conduction-band bottom.", "That puts (+2/+1) 0.46 eV, (+1/−1) 0.41 eV and (−1/−2) 0.15 eV below HSE06's conduction-band bottom.", "At a charge of +2, it has 6 S at 2.33 to 2.57 Å, where Sb had 5 S at 2.44 to 2.83 Å, and lies 0.3 Å off the site, and one S atom has moved 1.1 Å towards the defect's site. At a charge of +1, with one unpaired electron and 64% of the atoms' spin on one Ta, it has 6 S at 2.43 to 2.56 Å, where Sb had 5 S at 2.44 to 2.83 Å, and one S atom has moved 1.1 Å towards the defect's site. At a charge of −1, with one unpaired electron and 62% of the atoms' spin on one Ta, it has 6 S at 2.36 to 2.52 Å, where Sb had 5 S at 2.44 to 2.83 Å, and lies 0.3 Å off the site, and one S atom has moved 1.4 Å towards the defect's site. At a charge of −2, with two unpaired electrons and 60% of the atoms' spin on one Ta, it has 6 S at 2.38 to 2.57 Å, where Sb had 5 S at 2.44 to 2.83 Å, and one S atom has moved 1.3 Å towards the defect's site.", "The defect's own relaxation in DD-RSH-CAM gained 0.03 eV at +2, 0.04 eV at +1, 0.03 eV at 0, 0.04 eV at −1 and 0.04 eV at −2.", "The atoms then move, by 3.6 amu^½ Å in mass-weighted distance, and give 0.34 eV to phonons, so the emission peaks at 0.97 eV. Of that relaxation, 0.16 eV is the correction for the cell's size, mostly for the ions' polarisation beyond it. The motion and its forces are only those within the cell. By the forces that set off that motion, the phonons' mean energy is 25 meV, and so the Huang–Rhys factor is 13. That makes the band 0.22 eV wide at half its height in the cold, and 0.32 eV at 300 K. The two states' parabolas cross 0.70 eV up, which is the classical barrier to capture without light. Any error in DD-RSH-CAM's gap passes into these energies. Stiff modes rule the phonons' mean energy, so the Huang–Rhys factor is a lower bound. This isn't the light of a transition within Ta's own d or f shells, which wasn't calculated. This hybrid's light, as it's calculated here, wasn't checked against measurement.", "Where Ta has a partly filled d or f shell, its levels are less sure, since its starting structures and spins come from semilocal functionals, and a hybrid too can misplace such a shell. That near the conduction-band bottom, and at so high a charge, (−1/−2) may not lie in the gap at all, given the error of the correction for the cell's size."]}, "run_times": ["HSE06 single point, with a search for lower states, in our DFT code, 2 runs (60 atoms): 70 to 132 s each on 8 vCPUs (AMD EPYC).", "HSE06 relaxation, with a search for lower states, in our DFT code (60 atoms): 11 s on one H100.", "HSE06 band edges of the host in our DFT code, 2 runs (20 atoms): 21 to 49 s each on 16 vCPUs (AMD EPYC, Intel Xeon).", "HSE06 relaxation of the host's own cell in our DFT code (20 atoms): 162 s on 8 vCPUs (Intel Xeon).", "HSE06 relaxation, with a search for lower states, in our DFT code, 6 runs (60 atoms): 582 to 1,857 s each on 8 vCPUs (AMD EPYC, Intel Xeon).", "DD-RSH-CAM single point, with a search for lower states, in our DFT code, 2 runs (60 atoms): 189 to 201 s each on 8 vCPUs (AMD EPYC, Intel Xeon).", "DD-RSH-CAM relaxation, with a search for lower states, in our DFT code, 7 runs (60 atoms): 157 to 1,557 s each on 8 vCPUs (AMD EPYC, Intel Xeon).", "DD-RSH-CAM band edges of the host in our DFT code, 2 runs (20 atoms): 25 to 55 s each on 16 vCPUs (AMD EPYC, Intel Xeon).", "DD-RSH-CAM relaxation of the host's own cell in our DFT code (20 atoms): 129 s on 8 vCPUs (AMD EPYC).", "HSE06 single point of a reference in our DFT code, 2 runs (1 to 2 atoms): 13 to 18 s each on 8 vCPUs (AMD EPYC).", "r²SCAN+rVV10 single point, with a search for lower states, in our DFT code, 5 runs (60 atoms): 34 to 286 s each on 8 vCPUs (AMD EPYC, Intel Xeon).", "r²SCAN+rVV10 single point of a reference in our DFT code, 2 runs (1 to 2 atoms): 6 s each on 8 vCPUs (Intel Xeon).", "G₀W₀ of the host in our DFT code (20 atoms): 67 s on 16 vCPUs (Intel Xeon).", "G₀W₀ of a doped supercell in our DFT code (60 atoms): 67 s on 16 vCPUs (Intel Xeon)."]}